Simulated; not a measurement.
{"material": "amorphous In₇₁Ga₂₃Sn₆ oxide", "family": "amorphous oxide semiconductors", "design": {"base": "In", "second": "Sn", "second_percent": 6, "third": "Ga", "third_percent": 23, "fourth": null, "fourth_percent": 0}, "nominal_atomic_percent": {"Ga": 9.09, "In": 28.06, "O": 60.47, "Sn": 2.37}, "method": "One cell of this glass, which learned potentials quenched from the melt and DFT then relaxed. One cell's values scatter about the glass's. Springs kept the hot anions from pairing. So fast a quench leaves more disorder than a real glass has, and the composition may really crystallise or unmix. VASP then calculated the cells in r²SCAN+rVV10 at one k-point, without spin. A cell counts as relaxed if no force is over 0.15 eV/Å. A learned potential proposes how the ions follow a strain or a field, and directions in which it slides are pinned. That can leave one cell's modulus a fifth too high. The moduli are Voigt's averages, an upper bound. Neighbours are counted within 1.32 times the cation's usual distance to its three nearest anions, and their means are over the cations. The mean bond length averages each kind of bond's median. The formation energy is from the elements' crystals and molecules, whose runs had their own cutoff and k-meshes, with no correction. The electrons' responses are plain r²SCAN's. The spectrum is of independent electrons on a finer mesh, with the empty bands raised by HSE06's shift. Tauc's line is fitted where α is 30,000 to 200,000 per cm, and no gap is given where it ends well below the cells' lowest transitions. The index is at 633 nm, from ε∞ in a finite field, with that spectrum's dispersion.", "check_against_measurements": {"summary": "Against measurements on dense films and bulk glasses of oxides and oxynitrides, this method's mean error, and its root-mean-square error in a change, were: density 1% low and 5% (45 cases); Young's modulus 18% low and 21% (29 cases); index 1% high and 3% (34 cases); dielectric constant κ 3% low and 37% (76 cases); Tauc gap 13% low and 23% (31 cases, and 1 with no value). Over amorphous materials of all sorts, they were 1% high and 2% for 50 bond lengths, and 1% high and 13% for 53 coordination numbers. No formation energy or thermal conductivity was compared.", "properties": {"density": {"bar": "met", "least_change_taken_as_resolved": "12%"}, "Young's modulus": {"bar": "missed, with an error in a change of 21% (23% among films), against a bar of 11% and 64% for predicting no change", "least_change_taken_as_resolved": "26%"}, "refractive index": {"bar": "missed, with an error in a change of 4.1% among films, against a bar of 3.5% and 19% for predicting no change", "least_change_taken_as_resolved": "7%"}, "dielectric constant κ": {"bar": "missed, with an error in a change of 37% (45% among films), against a bar of 15% and 90% for predicting no change", "least_change_taken_as_resolved": "57%"}, "mean bond length": {"bar": "missed, with an error in a change of 2.7% among films, against a bar of 2% and 22% for predicting no change", "least_change_taken_as_resolved": "4%"}, "mean coordination number": {"bar": "missed, with an error in a change of 13% (15% among films), against a bar of 10% and 69% for predicting no change", "least_change_taken_as_resolved": "17%"}}}, "atoms_in_the_cell": {"Ga": 9, "In": 29, "O": 61, "Sn": 2}, "density_g_per_cm3": 6.61, "youngs_modulus_gpa": 100.162, "mean_coordination": 5.35, "mean_bond_length_angstrom": 2.101, "formation_energy_ev_per_atom": -1.849, "bulk_modulus_gpa": 98.614, "shear_modulus_gpa": 37.635, "failures": [], "structure_from_the_learned_potential": {"cubic_cell_side_angstrom": 10.93, "positions_angstrom": {"Ga": [[9.185, 0.096, 0.496], [8.92, 5.78, 9.429], [0.611, 2.125, 0.58], [10.348, 7.802, 0.341], [0.006, 5.911, 2.968], [3.419, 10.494, 4.438], [0.637, 9.437, 5.865], [4.035, 10.34, 8.94], [9.259, 1.255, 8.015]], "In": [[7.407, 3.557, 7.311], [1.515, 8.882, 2.273], [5.194, 3.299, 1.938], [5.82, 5.083, 10.345], [8.796, 3.783, 0.824], [1.899, 5.354, 0.638], [2.105, 3.382, 3.716], [10.897, 3.706, 8.36], [0.859, 6.89, 8.122], [5.957, 8.874, 3.708], [6.29, 7.361, 8.244], [0.978, 10.573, 9.447], [6.453, 1.488, 10.214], [9.305, 9.015, 3.263], [7.51, 1.046, 4.175], [9.224, 6.618, 5.858], [3.465, 0.484, 1.435], [3.842, 8.013, 6.216], [6.385, 9.029, 0.221], [3.654, 4.825, 7.107], [9.075, 8.991, 8.262], [6.348, 10.528, 7.014], [4.425, 6.459, 2.385], [3.206, 7.947, 10.371], [7.802, 6.425, 2.194], [9.627, 3.663, 4.804], [4.851, 2.385, 5.127], [6.012, 5.496, 5.051], [1.678, 1.494, 6.802]], "O": [[6.181, 2.424, 3.512], [10.674, 5.434, 4.79], [0.904, 8.898, 0.266], [10.159, 10.61, 2.017], [7.797, 5.727, 0.202], [2.05, 6.3, 9.734], [2.455, 9.176, 8.865], [4.358, 10.146, 2.857], [0.13, 7.792, 3.346], [5.564, 3.863, 6.45], [5.163, 7.085, 10.081], [10.653, 8.121, 6.789], [7.877, 2.212, 8.868], [9.422, 2.832, 6.829], [4.342, 9.854, 10.804], [7.329, 0.033, 0.514], [7.272, 5.332, 8.62], [3.578, 2.227, 2.742], [4.436, 1.907, 0.101], [3.331, 1.037, 5.548], [9.927, 7.396, 9.499], [5.097, 9.783, 5.373], [1.631, 3.436, 10.633], [0.002, 6.21, 1.071], [9.257, 1.95, 3.735], [4.746, 7.187, 4.317], [4.46, 4.044, 9.022], [6.607, 1.414, 5.992], [2.884, 7.477, 1.487], [7.555, 10.115, 3.481], [6.071, 7.81, 1.863], [9.707, 1.91, 0.443], [5.477, 0.571, 8.65], [9.883, 4.352, 10.058], [2.828, 0.914, 8.632], [4.161, 4.915, 0.928], [2.463, 6.542, 6.882], [0.68, 2.473, 2.369], [2.07, 3.405, 7.802], [1.732, 0.725, 0.2], [1.749, 5.161, 2.73], [4.908, 9.046, 7.819], [6.732, 3.278, 0.445], [1.874, 10.793, 3.075], [0.718, 10.648, 7.219], [9.822, 10.382, 9.785], [0.028, 1.665, 8.686], [8.094, 7.39, 4.068], [7.963, 4.847, 5.606], [10.16, 5.548, 7.701], [7.301, 8.798, 9.378], [0.761, 2.251, 4.993], [5.155, 6.412, 6.79], [8.474, 10.715, 7.243], [6.064, 5.173, 2.94], [3.532, 4.095, 5.037], [2.351, 9.119, 5.188], [7.892, 7.808, 6.941], [9.225, 4.791, 2.629], [8.821, 8.227, 1.296], [10.438, 10.255, 4.657]], "Sn": [[3.168, 2.642, 9.582], [0.067, 0.891, 3.486]]}}, "structure_relaxed_by_dft": {"cubic_cell_side_angstrom": 10.911, "positions_angstrom": {"Ga": [[9.147, 0.076, 0.496], [8.916, 5.763, 9.408], [0.583, 2.122, 0.524], [10.316, 7.794, 0.346], [0.018, 5.903, 2.976], [3.408, 10.492, 4.428], [0.617, 9.44, 5.853], [4.024, 10.317, 8.91], [9.277, 1.224, 8.047]], "In": [[7.393, 3.506, 7.288], [1.506, 8.873, 2.271], [5.188, 3.289, 1.934], [5.82, 5.068, 10.322], [8.785, 3.78, 0.838], [1.897, 5.339, 0.632], [2.092, 3.381, 3.7], [10.893, 3.704, 8.349], [0.878, 6.911, 8.12], [5.924, 8.871, 3.685], [6.283, 7.342, 8.231], [0.977, 10.543, 9.434], [6.438, 1.486, 10.2], [9.273, 8.994, 3.278], [7.517, 1.041, 4.196], [9.233, 6.589, 5.859], [3.449, 0.495, 1.429], [3.825, 8.0, 6.202], [6.363, 8.987, 0.219], [3.649, 4.815, 7.076], [9.058, 8.971, 8.234], [6.34, 10.521, 7.001], [4.383, 6.424, 2.405], [3.204, 7.934, 10.354], [7.774, 6.409, 2.195], [9.646, 3.636, 4.815], [4.847, 2.398, 5.103], [6.063, 5.534, 5.053], [1.674, 1.502, 6.782]], "O": [[6.172, 2.379, 3.484], [10.692, 5.413, 4.801], [0.898, 8.897, 0.255], [10.142, 10.572, 2.011], [7.789, 5.722, 0.202], [2.066, 6.279, 9.71], [2.421, 9.121, 8.811], [4.334, 10.12, 2.832], [0.12, 7.786, 3.355], [5.565, 3.878, 6.416], [5.16, 7.075, 10.068], [10.634, 8.111, 6.778], [7.873, 2.195, 8.868], [9.442, 2.797, 6.836], [4.317, 9.833, 10.773], [7.29, 0.014, 0.516], [7.262, 5.309, 8.599], [3.571, 2.222, 2.746], [4.426, 1.904, 0.103], [3.321, 1.054, 5.542], [9.918, 7.393, 9.479], [5.084, 9.795, 5.359], [1.638, 3.436, 10.598], [0.006, 6.203, 1.072], [9.238, 1.958, 3.699], [4.725, 7.19, 4.316], [4.473, 4.025, 8.992], [6.609, 1.443, 6.003], [2.872, 7.474, 1.487], [7.536, 10.094, 3.489], [6.038, 7.775, 1.863], [9.652, 1.896, 0.457], [5.465, 0.587, 8.627], [9.892, 4.339, 10.06], [2.821, 0.9, 8.61], [4.152, 4.899, 0.919], [2.451, 6.529, 6.853], [0.68, 2.484, 2.329], [2.076, 3.397, 7.775], [1.727, 0.719, 0.196], [1.781, 5.177, 2.73], [4.901, 9.026, 7.801], [6.725, 3.272, 0.448], [1.863, 10.788, 3.071], [0.665, 10.664, 7.212], [9.788, 10.375, 9.746], [0.053, 1.675, 8.765], [8.056, 7.353, 4.08], [7.984, 4.816, 5.605], [10.162, 5.546, 7.695], [7.292, 8.788, 9.356], [0.746, 2.247, 4.969], [5.147, 6.408, 6.777], [8.463, 10.693, 7.216], [6.046, 5.154, 2.953], [3.502, 4.082, 5.029], [2.335, 9.12, 5.191], [7.882, 7.773, 6.92], [9.22, 4.792, 2.642], [8.783, 8.224, 1.3], [10.398, 10.262, 4.646]], "Sn": [[3.173, 2.635, 9.555], [0.059, 0.901, 3.45]]}}, "run_times": ["melt and quench on the learned potential PET-MAD-S 1.6 (with VASP's single points, to correct its pressure), 6 runs (96 to 104 atoms): 2,160 to 5,012 s each on 16 vCPUs (AMD EPYC, Intel Xeon).", "r²SCAN+rVV10 relaxation in VASP, 6 runs (96 to 104 atoms): 693 to 7,493 s each on 16 vCPUs (AMD EPYC, Intel Xeon).", "r²SCAN response to a field in VASP, 4 runs (96 to 104 atoms): 1,616 to 4,886 s each on 16 vCPUs (AMD EPYC, Intel Xeon).", "r²SCAN+rVV10 force constants in VASP, 4 runs (96 to 104 atoms): 1,727 to 2,224 s each on 16 vCPUs (AMD EPYC).", "r²SCAN+rVV10 elastic constants in VASP, 6 runs (96 to 104 atoms): 2,374 to 3,523 s each on 16 vCPUs (AMD EPYC).", "HSE06 levels in VASP, 4 runs (96 to 104 atoms): 258 to 465 s each on 16 vCPUs (AMD EPYC, Intel Xeon).", "r²SCAN optical spectrum in VASP, 4 runs (96 to 104 atoms): 1,561 to 2,740 s each on 16 vCPUs (AMD EPYC, Intel Xeon)."]}